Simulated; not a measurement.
{"formula": "TiVSe4", "space_group": "P2/m", "property": "magnetic ground state among collinear orders", "method": {"name": "r²SCAN+rVV10", "program": "dft", "known_error": "On metals of V to Ni other than oxides and halides in our tests, it told rightly whether a magnet has a net moment or is an antiferromagnet in 82 of 96, made strong magnets' net moments 14% too large on average, and gave moments to 13 of 22 that have no magnetic order. Its competing phases and elements may have used any of our builds. Put on one zero, their energies agreed within 0.13 meV per atom in nine of ten, but about one magnetic run in fifty ended in another state."}, "notes": ["The moments are spins alone, and a site's is that within a sphere whose radius is about 0.4 of its atom's shortest bond.", "A label such as Se1 counts that element's sites, in the structure's order.", "The polarisation is averaged over about 0.1 eV.", "Moments that are too large can reverse the polarisation's sign, as they do in iron.", "In our tests, without rVV10, r²SCAN made most magnetic metals' net moments too large, a few by over half. A weak moment can be several times too large, and even a large one may not be real.", "Without a U, r²SCAN+rVV10 can turn an insulating sulfide or selenide with moments into a metal, as r²SCAN did GaV₄S₈ in our tests, though most such metals had no gap in HSE06 either."], "caution": "Some of these results are doubtful; see the notes after them.", "structure": {"cell": {"a": 6.026, "b": 3.465, "c": 6.085, "beta": 90.24}, "sites": [["Ti", "1a", 0, 0, 0], ["V", "1e", 0.5, 0.5, 0], ["Se", "2m", 0.337, 0, 0.7498], ["Se", "2n", 0.1683, 0.5, 0.254]], "relaxed_in": "r²SCAN+rVV10", "starting_structure": "a calculated one from the Materials Project"}, "values": {"magnetic_order": "ferromagnetic", "kind_of_order_is_decided_in_this_method": true, "net_moment_μB_per_formula_unit": 1.2, "magnetisation_T": 0.11, "site_moments_μB": {"Ti": 0.1, "V": 1.32, "Se1": -0.1, "Se2": -0.06}, "spin_polarisation_at_fermi_level_percent": 59, "list_of_orders": [{"order": "parallel spins", "energy_meV_per_magnetic_atom": 0}, {"order": "spins opposed in none of the V–V pairs at 3.46 Å, none at 6.04 Å and all at 6.07 Å", "energy_meV_per_magnetic_atom": 6.4}, {"order": "spins opposed in none of the V–V pairs at 3.46 Å, half at 6.04 Å and none at 6.07 Å", "energy_meV_per_magnetic_atom": 33}, {"order": "spins opposed in half of the V–V pairs at 3.46 Å, none at 6.04 Å and all at 6.07 Å", "energy_meV_per_magnetic_atom": 70}, {"order": "spins opposed in all of the V–V pairs at 3.46 Å, all at 6.04 Å and all at 6.07 Å", "energy_meV_per_magnetic_atom": 80}]}, "ground_state": {"method": "r²SCAN+rVV10", "program": "dft", "energy_above_hull_meV_per_atom": 11}, "notes_on_the_results": {"notes": ["By their coarse meshes of k-points, the list's energies can be several meV off.", "This is the lowest state found from 11 collinear starts. The list's distances and energies, per V, are from rougher runs with fewer k-points, on the structure relaxed from parallel spins. With the two compared states relaxed and with the full k-points, the best other state lies 5.1 meV per V higher. The list leaves out further states, from +71 up."]}}